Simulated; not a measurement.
{"film": "amorphous GeSe₂", "guest": "Ba", "charge": "0", "method": "Plane-wave PAW DFT in our DFT code, at Γ, in fixed periodic cells with one added atom of the guest. Many starts were proposed by a learned potential, and r²SCAN found every structure here, with a cutoff of 330 eV, coarse grids and a held total spin. Energies are single points at those structures, with a free spin and the program's search for lower electronic states, in r²SCAN, r²SCAN+rVV10 and PBEsol at 570 eV, and in HSE06 and DD-PBE0 at 510 eV. (The cutoffs are smooth, and the program's warnings quote their upper ends, 10% higher.) Another method may prefer another site, spin or path than r²SCAN's. DD-PBE0 is PBE0 with 1/ε∞ of exact exchange, here 0.18. A full shell with a wide gap was tested for a magnetic state only in r²SCAN. There is no spin–orbit coupling, and no thermal or zero-point term. A cell's highest filled and lowest empty Kohn–Sham levels are given where they lie at the guest, shifted for its images, which can put them outside the gap.", "cells": "The film is modelled by 6 periodic cells, with no surface, which were chosen from 10 for a low energy and a wide gap. First a learned NEP potential quenched them from the melt at a median rate of about 0.5 K/ps under 0.3 GPa, and the learned PET-MAD-S 1.6 annealed those. r²SCAN, in an earlier build of our DFT code, then aged each by keeping whichever of over 100 local disturbances lowered it, and r²SCAN+rVV10 relaxed it to zero stress. This record uses 3 of them. ", "check_against_measurements": "This film and charge haven't been checked. In the method's main check, which it missed, singly charged ions' barriers in SiO₂ and As₂Se₃ were about a quarter too low. Six looser comparisons were from 56% too low to 31% too high, and four disputed or doubtful measurements were missed by factors of 2 to 9.", "known_errors": "Cells' barriers scatter by a median 21% of their mean. A missed chain leaves a barrier too high, and a missed site too low. Searched twice as hard from another seed, 11 barriers under 2.8 eV moved by a mean of 7% (37% at worst). Higher ones are usually too high: 11 moved by a mean of 12% (39% at worst), mostly downwards. The RPA, at r²SCAN's structures, differed from 113 full shells' barriers by a mean of 4%, and VASP's r²SCAN from 14 barriers by 1%. In cells four times as large, 9 barriers at charge +1 moved by a mean of 1.4%, and 3 other saddles weren't found again. Real films have rarer and deeper traps, and other defects, than a few small cells do.", "film_alone": {"atoms_in_a_cell": {"Ge": 34, "Se": 68}, "density_g_per_cm3": 4.15, "r²SCAN_permittivity_at_Γ_as_a_median_of_three_cells": {"static": 7.86, "optical": 5.7}, "flaws_summed_over_these_cells": {"Ge with 2 bonds": 5, "Ge with 3 bonds": 3, "Se with 3 bonds": 4, "Se with 1 bonds": 1}}, "definitions": "A cell's barrier is the highest top on the lowest chain of hops found that takes the guest from its lowest site to a site at least 10 Å away, and counts from the lowest site. The search, in r²SCAN, pulled the guest from the low sites in many directions, ran elastic bands between some of them, converged the saddles that mattered, and relaxed to both sides of each. The other methods were run only at the first site and r²SCAN's one or two highest tops, so they can miss their own highest. It's that atom's own barrier, with no field and no other defect. The charge is the whole cell's, and the barrier has no correction for its images. The film's strain energy is that of its atoms as they stand, with the guest taken away, over the untouched film. Its lasting change compares the last site with the first, each emptied and relaxed. Two of the film's atoms count as bonded up to 0.33 Å over their covalent radii's sum, unless both are Si, Ge, B or P and they share two or more N, O or C neighbours. A bond is listed as broken or made only if their distance also changes by over 0.5 Å, and a metal's contacts with metals, Si or Ge aren't listed.", "this_charge's_mean_energy_over_the_stablest_at_mid-gap_eV": {"r²SCAN": 0.0, "HSE06": 0.0}, "mean_barrier_eV": {"r²SCAN": 1.43, "r²SCAN+rVV10": 1.43, "PBEsol": 1.3, "HSE06": 1.45, "DD-PBE0": 1.44}, "methods_spread_percent_of_r²SCAN's": 10, "methods_agree_on_the_cells'_order": true, "rates": {"about": "log₁₀ of the rate a second of such a move, from each method's mean barrier, with an assumed prefactor of 10¹³ a second, no field, and the film and the charge unchanged. An error of 0.2 eV is 1.5 powers of ten at 400 °C.", "100 °C": {"r²SCAN": -6.3, "r²SCAN+rVV10": -6.3, "PBEsol": -4.6, "HSE06": -6.6, "DD-PBE0": -6.4, "r²SCAN's_slowest_and_fastest_cells": [-8.1, -3.0]}, "400 °C": {"r²SCAN": 2.3, "r²SCAN+rVV10": 2.3, "PBEsol": 3.3, "HSE06": 2.1, "DD-PBE0": 2.2, "r²SCAN's_slowest_and_fastest_cells": [1.3, 4.1]}}, "by_cell": {"cell 1": {"search": "111 pulls and 8 bands met 71 sites and 17 converged saddles, in 5,953 force calls, of which the last 3,859 gained little or nothing.", "barrier_eV": {"r²SCAN": 1.56, "r²SCAN+rVV10": 1.57, "PBEsol": 1.36, "HSE06": 1.47, "DD-PBE0": 1.51}, "r²SCAN": {"lowest_site": {"film's_bonds_changed": {"broken": {"Ge–Se": 1}, "made": {"Ge–Se": 1}}, "neighbours_Å": "Se 3.26, Se 3.42, Se 3.46, Se 3.48, Se 3.53, Se 3.59, Se 3.71, Se 3.82, Se 3.87", "guest's_Bader_charge_e": 1.52, "cell's_moment_μB": 0, "film's_strain_energy_eV": 1.81, "atoms_within_3.6_Å_of_the_guest_xyz": "Se -3.09 -0.41 -0.94; Se 1.01 0.40 3.24; Se -1.37 -3.04 0.92; Se -0.87 2.61 -2.13; Se 0.71 2.61 2.27; Se -2.56 1.30 2.15"}, "highest_top": {"distance_from_the_lowest_site_Å": 6.1, "film's_bonds_changed_since_then": "none", "neighbours_Å": "Se 3.14, Se 3.17, Se 3.19, Se 3.27, Se 3.31, Se 3.58", "guest's_Bader_charge_e": 1.51, "cell's_moment_μB": 0, "film's_strain_energy_eV": 2.34, "atoms_within_3.6_Å_of_the_guest_xyz": "Se -0.29 -1.98 2.42; Se 3.10 0.59 -0.34; Se -0.66 1.08 -2.93; Se 0.75 2.96 1.16; Se -0.64 -2.60 -1.94; Se -3.26 -1.38 0.53"}, "hops": [{"top_eV": 1.56, "neighbours_at_the_top_Å": "Se 3.14, Se 3.17, Se 3.19, Se 3.27, Se 3.31, Se 3.58", "next_site_eV": 0.6, "neighbours_there_Å": "Ge 3.12, Se 3.24, Se 3.27, Se 3.37, Se 3.43, Se 3.56, Se 3.60, Se 3.79, Se 3.90, Ge 3.94", "guest_moves_Å": 10.0, "film's_largest_move_Å": 1.3, "lesser_sites_passed": 3}, {"top_eV": 0.79, "neighbours_at_the_top_Å": "Ge 3.14, Se 3.24, Se 3.31, Se 3.34, Se 3.38, Se 3.42, Se 3.45, Ge 3.72", "next_site_eV": 0.56, "neighbours_there_Å": "Se 3.26, Ge 3.26, Se 3.32, Se 3.33, Se 3.38, Se 3.38, Se 3.40, Se 3.51, Se 3.53, Ge 3.77, Se 3.88", "guest_moves_Å": 2.4, "film's_largest_move_Å": 0.8}], "film's_bonds_changed_at_the_end": "none", "lasting_change_in_the_film_eV": 0.0}}, "cell 2": {"search": "104 pulls and 6 bands met 62 sites and 10 converged saddles, in 4,918 force calls, of which the last 3,625 gained little or nothing.", "barrier_eV": {"r²SCAN": 1.18, "r²SCAN+rVV10": 1.18, "PBEsol": 1.09, "HSE06": 1.28, "DD-PBE0": 1.23}, "r²SCAN": {"lowest_site": {"film's_bonds_changed": {"broken": {"Se–Se": 1}}, "neighbours_Å": "Se 3.10, Se 3.25, Se 3.27, Se 3.39, Se 3.52, Se 3.53, Se 3.61, Se 3.67", "guest's_Bader_charge_e": 1.49, "cell's_moment_μB": 0, "film's_strain_energy_eV": 1.68, "atoms_within_3.6_Å_of_the_guest_xyz": "Se 2.33 -0.28 2.03; Se -1.40 -1.70 2.39; Se -0.72 -1.80 -2.63; Se -3.23 0.94 0.36; Se 0.36 3.45 0.59; Se 1.11 -3.34 -0.22"}, "highest_top": {"distance_from_the_lowest_site_Å": 7.4, "film's_bonds_changed_since_then": "none", "neighbours_Å": "Se 3.08, Se 3.32, Se 3.43, Se 3.49, Se 3.67, Se 3.89, Se 3.94", "guest's_Bader_charge_e": 1.55, "cell's_moment_μB": 0, "film's_strain_energy_eV": 1.86, "atoms_within_3.6_Å_of_the_guest_xyz": "Se -1.02 0.68 -2.83; Se 0.14 -2.87 1.68; Se 1.22 0.68 3.13; Se -0.58 3.40 0.52"}, "hops": [{"top_eV": 0.98, "neighbours_at_the_top_Å": "Se 3.15, Se 3.19, Se 3.19, Se 3.41, Se 3.50, Se 3.75", "next_site_eV": 0.79, "neighbours_there_Å": "Se 3.14, Se 3.31, Se 3.33, Se 3.54, Se 3.58, Se 3.60, Se 3.73, Se 3.73", "guest_moves_Å": 6.3, "film's_largest_move_Å": 0.8, "lesser_sites_passed": 4}, {"top_eV": 1.18, "neighbours_at_the_top_Å": "Se 3.08, Se 3.32, Se 3.43, Se 3.49, Se 3.67, Se 3.89, Se 3.94", "next_site_eV": 0.26, "neighbours_there_Å": "Se 3.24, Se 3.33, Se 3.37, Se 3.42, Se 3.47, Se 3.61, Se 3.62, Se 3.71, Se 3.71", "guest_moves_Å": 4.5, "film's_largest_move_Å": 1.2, "lesser_sites_passed": 1}, {"top_eV": 1.16, "neighbours_at_the_top_Å": "Se 3.13, Se 3.14, Se 3.29, Se 3.37, Se 3.51", "next_site_eV": 0.95, "neighbours_there_Å": "Se 3.15, Se 3.20, Se 3.21, Ge 3.44, Se 3.49, Se 3.50, Se 3.60, Se 3.70, Se 3.95", "guest_moves_Å": 3.3, "film's_largest_move_Å": 0.9}], "film's_bonds_changed_at_the_end": "none", "lasting_change_in_the_film_eV": 0.0}}, "cell 3": {"search": "279 pulls and 20 bands met 108 sites and 15 converged saddles, in 13,831 force calls, of which the last 4,017 gained little or nothing.", "barrier_eV": {"r²SCAN": 1.55, "r²SCAN+rVV10": 1.54, "PBEsol": 1.44, "HSE06": 1.59, "DD-PBE0": 1.58}, "r²SCAN": {"lowest_site": {"film's_bonds_changed": {"broken": {"Ge–Se": 4}, "made": {"Ge–Se": 3}}, "neighbours_Å": "Se 3.19, Se 3.26, Se 3.48, Se 3.51, Se 3.52, Se 3.60, Ge 3.62, Se 3.79", "guest's_Bader_charge_e": 1.52, "cell's_moment_μB": 0, "film's_strain_energy_eV": 1.87, "atoms_within_3.6_Å_of_the_guest_xyz": "Se 3.16 0.45 0.09; Se -2.04 0.33 -2.52; Se 1.30 -1.35 2.93; Se 1.49 2.03 -2.45; Se 0.88 2.24 2.57; Se 1.22 -1.47 -3.05"}, "highest_top": {"distance_from_the_lowest_site_Å": 8.4, "film's_bonds_changed_since_then": {"broken": {"Ge–Se": 4}, "made": {"Ge–Se": 4}}, "neighbours_Å": "Ge 3.15, Se 3.23, Se 3.29, Se 3.32, Se 3.33, Se 3.35, Se 3.43, Se 3.87", "guest's_Bader_charge_e": 1.46, "cell's_moment_μB": 0, "film's_strain_energy_eV": 2.11, "atoms_within_3.6_Å_of_the_guest_xyz": "Ge -2.76 -1.51 0.22; Se 2.67 1.54 -0.95; Se -2.07 1.27 2.23; Se -0.57 -3.10 1.06; Se -2.78 0.71 -1.69; Se 0.14 -2.48 -2.25; Se 2.67 1.60 1.43"}, "hops": [{"top_eV": 1.27, "neighbours_at_the_top_Å": "Se 3.15, Se 3.16, Se 3.19, Se 3.35, Se 3.52, Se 3.56, Ge 3.59, Se 3.71, Se 3.93", "next_site_eV": 0.73, "neighbours_there_Å": "Se 3.25, Se 3.29, Se 3.30, Se 3.37, Se 3.38, Se 3.40, Se 3.58, Se 3.62, Se 3.68", "guest_moves_Å": 6.3, "film's_largest_move_Å": 0.6, "lesser_sites_passed": 1}, {"top_eV": 1.5, "top_is": "the highest point of a pull or a band, as no saddle converged", "neighbours_at_the_top_Å": "Se 3.27, Se 3.29, Se 3.31, Se 3.32, Se 3.34, Se 3.35, Se 3.38, Se 3.95", "next_site_eV": 1.32, "neighbours_there_Å": "Se 3.19, Se 3.26, Se 3.32, Se 3.38, Se 3.40, Se 3.50, Ge 3.68, Se 3.73, Se 3.74", "guest_moves_Å": 3.1, "film's_largest_move_Å": 2.3}, {"top_eV": 1.5, "top_is": "a site with next to no barrier beside it", "neighbours_at_the_top_Å": "Se 3.27, Se 3.27, Se 3.29, Se 3.34, Se 3.34, Se 3.35, Se 3.37, Se 3.89", "next_site_eV": 0.75, "neighbours_there_Å": "Se 3.27, Se 3.34, Se 3.36, Se 3.38, Se 3.41, Se 3.42, Se 3.58, Se 3.63, Se 3.73, Ge 3.73", "guest_moves_Å": 3.1, "film's_largest_move_Å": 2.2, "lesser_sites_passed": 1}, {"top_eV": 1.45, "neighbours_at_the_top_Å": "Se 3.26, Se 3.29, Se 3.39, Se 3.39, Se 3.42, Se 3.48, Se 3.58, Ge 3.62, Se 3.69, Se 3.70", "next_site_eV": 0.44, "neighbours_there_Å": "Se 3.19, Se 3.28, Se 3.37, Se 3.43, Se 3.45, Se 3.53, Se 3.61, Se 3.65, Se 3.76", "guest_moves_Å": 0.2, "film's_largest_move_Å": 1.5, "lesser_sites_passed": 1}, {"top_eV": 0.74, "top_is": "the highest point of a pull or a band, as no saddle converged", "neighbours_at_the_top_Å": "Se 3.18, Se 3.26, Se 3.37, Se 3.46, Se 3.48, Se 3.52, Se 3.59, Se 3.65, Se 3.67", "next_site_eV": 0.49, "neighbours_there_Å": "Se 3.19, Se 3.27, Se 3.35, Se 3.45, Se 3.46, Se 3.52, Se 3.55, Se 3.62, Se 3.77", "guest_moves_Å": 0.1, "film's_largest_move_Å": 1.5}, {"top_eV": 1.55, "neighbours_at_the_top_Å": "Ge 3.15, Se 3.23, Se 3.29, Se 3.32, Se 3.33, Se 3.35, Se 3.43, Se 3.87", "next_site_eV": 1.12, "neighbours_there_Å": "Se 3.06, Se 3.28, Se 3.35, Se 3.36, Se 3.38, Ge 3.49, Se 3.56", "guest_moves_Å": 5.1, "film's_largest_move_Å": 1.4}], "film's_bonds_changed_at_the_end": {"broken": {"Ge–Se": 4}, "made": {"Ge–Se": 4}}, "lasting_change_in_the_film_eV": -0.24}}}, "doubts": ["Some of these results are doubtful; see the notes after them."], "notes_on_the_results": {"doubts": ["At the lowest site in cell 1, the guest binds to or undoes a flaw of the cell's own (Ge with 2 bonds, Se with 3 bonds), which may hold some of the charge, and may be rarer in a real film.", "At the lowest site in cell 2, the guest binds to or undoes a flaw of the cell's own (Ge with 2 bonds), which may hold some of the charge, and may be rarer in a real film.", "At the lowest site in cell 3, the guest binds to or undoes a flaw of the cell's own (Se with 1 bonds, Se with 3 bonds), which may hold some of the charge, and may be rarer in a real film."]}, "run_times": ["further relaxations at one charge, in r²SCAN at the searches' cutoff, in our DFT code, 3 runs (103 atoms): 110 to 124 s each on one H100.", "a stretch of the search for hops, in r²SCAN at the searches' cutoff, in our DFT code, 3 runs (103 atoms): 636 to 2,017 s each on one H100.", "single points in r²SCAN, with the search for lower states, in our DFT code, 8 runs (102 to 103 atoms): 252 to 4,450 s each on 8 vCPUs (AMD EPYC 9755).", "single points in r²SCAN, then r²SCAN+rVV10, then PBEsol, with the search for lower states, in our DFT code, 8 runs (103 atoms): 260 to 812 s each on 8 vCPUs (AMD EPYC 9755).", "single points in HSE06, then DD-PBE0, with the search for lower states, in our DFT code, 8 runs (103 atoms): 26 to 68 s each on one H100.", "relaxations of the film with the guest taken out, in r²SCAN at the searches' cutoff, in our DFT code, 3 runs (102 atoms): 793 to 1,493 s each on 4 vCPUs (AMD EPYC 9755).", "bands that could complete a lower chain, in r²SCAN at the searches' cutoff, in our DFT code (103 atoms): 47 s on one H100."]}